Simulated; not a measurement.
{"formula": "NaAgOsBr6", "space_group": "P-31c", "property": "refractive index and optical absorption", "method": {"name": "r²SCAN+rVV10 by independent particles, moved to HSE06's gap, without excitons, local fields, phonons or spin–orbit coupling", "program": "dft", "known_error": "We have no test on magnets, and in our tests on 54 other crystals with direct gaps over 1.2 eV, it missed the refractive index measured below the gap by 3% on average."}, "notes": ["Spin–orbit coupling, which is left out, may change the gap and this spectrum.", "The onsets share the error of HSE06's gap. In our one test on a magnet of a 4d or 5d metal HSE06's gap was about 2 eV wider than the measured one, and in 44 magnetic insulators of 3d metals it missed by 0.7 eV on average.", "The remaining notes are on the crystal's structure and ground state.", "Without a U, the gap in r²SCAN+rVV10 of a compound with moments on an open d shell can be several times too narrow.", "r²SCAN+rVV10 can choose the wrong magnetic order, or give one to a crystal that really has none."], "caution": "Some of these results are doubtful; see the notes after them.", "values": {"refractive_index_at_long_wavelengths": 2.57, "electronic_permittivity": 6.61, "refractive_index_at_589_nm": 2.49, "refractive_index_at_589_nm_by_polarisation": {"across c": 2.3, "along c": 2.91}, "birefringence_at_long_wavelengths": 0.22, "birefringence_at_589_nm": 0.816, "abbe_number": null, "onset_of_direct_absorption_at_1_per_μm_eV": 1.32, "onset_above_band_gap_eV": 0.06, "onset_of_direct_absorption_at_10_per_μm_eV": 1.35, "direct_absorption_at_589_nm_per_μm": 4.3, "efficiency_of_an_ideal_solar_cell_0.5_μm_thick_by_direct_absorption_percent": 31.4}, "structure": {"cell": {"a": 6.862, "c": 11.853}, "sites": [["Na", "2c", "1/3", "2/3", 0.25], ["Ag", "2b", 0, 0, 0], ["Os", "2d", "2/3", "1/3", 0.25], ["Br", "12i", 0.0387, 0.3702, 0.6268]], "relaxed_in": "r²SCAN+rVV10", "starting_structure": "a calculated one from the Alexandria database"}, "ground_state": {"method": "r²SCAN+rVV10", "program": "dft", "energy_above_hull_meV_per_atom": 45, "magnetic_order": "antiferromagnetic"}, "notes_on_the_results": {"notes": ["Every transition is moved up by 1.03 eV, which makes the least direct gap 1.32 eV, as in HSE06. The band gap in HSE06 is 1.26 eV, and without phonons nothing is absorbed between the two.", "The transition across r²SCAN+rVV10's least direct gap, at Γ, is forbidden or nearly so: its Kane energy 2|p|²/m is under 0.01 eV. No transition at that point up to 3.0 eV higher has a mean Kane energy of 1 eV. But absorption is strong just above that gap, so the transition across the least direct gap doesn't describe the edge.", "Some polarisation reaches 1 per μm at 1.32 eV, and at 1.41 eV all of them do, a spread of 0.09 eV. By axis, it is first reached at 1.32 eV across c and 1.40 eV along c.", "Up to 8 eV, the mean ε₂, smoothed by 0.1 eV, has peaks of 8.1 at 1.4 eV, 4.0 at 2.5 eV, 4.0 at 4.9 eV and 3.7 at 7.4 eV.", "Light of 589 nm lies above the direct gap, so the index there is the real part of a complex one, which we haven't tested and which can change fast with the wavelength. The mean index rises by 0.1996 from 656 to 486 nm, for an Abbe number of 7.6, which doesn't count, since the crystal absorbs at or near those wavelengths.", "The mean indices, the absorption, its onsets and the efficiency are from n and k averaged over the three principal polarisations, whose permittivities are the eigenvalues of the complex tensor. The electronic permittivity is the mean of those eigenvalues in the static limit, and so needn't be the mean index squared. At 589 nm the three polarisations have indices of 2.19, 2.34 and 2.96, and coefficients 4πk/λ of 1.0, 4.8 and 7.2 per μm. The principal polarisations aren't all linear here, so their indices differ from those of linear ones, which give the birefringence. The calculated state has less symmetry than the space group, so the principal polarisations aren't those that the space group singles out, and this spectrum is that of one domain. A figure across c is from ε averaged over that plane. The onsets that are given for single polarisations are for linear ones, which needn't be these. Where the polarisations differ much, a real film or powder can be far from their mean, depending on its grains' size and orientation.", "Sunlight (AM1.5G) offers 37.0 mA/cm² above the band gap of 1.26 eV, of which a film 500 nm thick on a mirror, with no reflection at its front, absorbs 35.4 by direct transitions. With only the radiative loss of a perfect absorber with that gap, a film's efficiency would be 31.4%. That is as uncertain as the absorption near the edge.", "The shift exceeds the gap that it corrects, so the strength of the absorption near the edge is uncertain. Where that absorption is strong, the index is uncertain too, even at long wavelengths. A first run for the transitions at the least direct gap, which isn't listed, settled in another electronic state. It was repeated from the ground state's saved density, and its time includes finding that density again. That density is from an SCF without the optical output, with a smearing of 0.05 eV, starting moments of up to 1.22 μB (the ground state's reach 1.22) and the default solver. The listed iterations are the optical run's alone. In a magnet one shift for all transitions is crude, and those within an ion's own shell, which colour many such crystals, are missing. Its magnetic order, with its orbitals, has less symmetry than the given structure, and so adds to any difference between polarisations. Domains, or warmth, would average that part out. If p, d or f levels of Os form a band edge, spin–orbit coupling mixes them, which can brighten a weak or forbidden transition, though not one that parity forbids, and can shrink the spread between polarisations.", "The order of its spins splits polarisations that the given structure makes alike, so the spread of the onsets is unsure, and the birefringence may owe something to that order.", "The remaining notes are on the crystal's structure and ground state.", "A distortion to a lower symmetry strains the crystal by up to 0.3% and shifts atoms by up to 0.02 Å, which is averaged out in the structure that is given.", "The ground state leaves out spin–orbit coupling, which is strong on Os, and can change or remove the moments, and with them the order and any gap."]}, "run_times": {"this_property": ["HSE06 single point with band energies (18 atoms, 18 k-points, bands at 6 k-points, spin-polarised): 2.5 min on 16 vCPUs (Intel Xeon).", "r²SCAN+rVV10 single point with independent-particle optics (18 atoms, 96 k-points, 48-point k-mesh for the optics, 183 bands, k·p interpolation between the k-points, spin-polarised): 2.2 min on 16 vCPUs (Intel Xeon).", "r²SCAN+rVV10 single point with independent-particle optics (18 atoms, 96 k-points, 1 k-point for the optics, 34 empty bands, spin-polarised): 3.4 min on 16 vCPUs (Intel Xeon).", "Together these used 2.2 vCPU-hours."]}}